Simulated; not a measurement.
{"formula": "Y3GeO7", "space_group": "C222_1", "property": "orbital make-up of the electronic states", "method": {"name": "r²SCAN, with Löwdin's projections of the states", "program": "our DFT code", "known_error": "In our tests on 61 crystals, our DFT code and VASP agreed within 0.05 eV on a centre and 1 point on a share nine times in ten, but another choice of orbitals often changes a share by 10 to 60% of itself, and typically moves a centre by 0.1 eV, or by 0.3 for an early metal's d and 0.7 for a metal's p."}, "notes": ["Our DFT code projects the states on free atoms' orbitals, made orthogonal by Löwdin's method, and our own script averages over energy, so counts and shares are approximate.", "A shell's centre is the mean energy of the middle 80% of its filled states, over all its element's atoms, and its marks are the means around their 10% and 90% points. Its count includes its share of the bonds, so a formally empty shell has one too.", "What a shell has below the lowest energy that is counted, as in the 2s bands of N, O and F, is left out, so its count can be short.", "Energies are from the valence-band top, and states are counted down to −12 eV, or −17 for Ge 4s. A shell may have gaps between its marks, so its centre is a mean and needn't be a level. Weight in a distant band can pull a mark far out, and the centre too.", "The shares of the highest filled and the lowest empty state are means over any states that are degenerate with them. Those within 0.3 eV can differ, since a flatter band nearby can outweigh that state.", "The rest of the states lies in shells that aren't named, such as most elements' outer s, or in no orbital, as between the atoms. Most metals' empty p shells aren't projected on, so their neighbours' counts and shares take in part of that weight.", "The d shell of Y is wide enough to take in part of the neighbours' states, so its weight in the filled states can be too high.", "The remaining notes are on the crystal's structure and ground state.", "Where the moments lie on non-metals, the gap in r²SCAN can be far narrower than a hybrid functional's.", "r²SCAN can choose the wrong magnetic order, or give one to a crystal that really has none."], "caution": "The crystal's structure or ground state is in some doubt; see the notes after the results.", "structure": {"cell": {"a": 7.468, "b": 10.108, "c": 7.345}, "sites": [["Y", "4a", 0.0271, 0, 0], ["Y", "8c", 0.2289, 0.272, 0.7549], ["Ge", "4a", 0.4863, 0, 0], ["O", "4b", 0, 0.134, 0.25], ["O", "4b", 0, 0.5609, 0.25], ["O", "4b", 0, 0.8625, 0.25], ["O", "8c", 0.189, 0.3874, 0.0317], ["O", "8c", 0.1964, 0.3749, 0.4744]], "relaxed_in": "r²SCAN", "starting_structure": "a calculated one from the Alexandria database"}, "values": {"filled_shells": {"Y 4d": {"electrons_per_atom": 1.1, "centre_eV": -2.36, "lower_mark_eV": -4.1, "upper_mark_eV": -1.0}, "Ge 4s": {"electrons_per_atom": 0.6, "centre_eV": -7.07, "lower_mark_eV": -7.8, "upper_mark_eV": -4.8}, "Ge 4p": {"electrons_per_atom": 0.9, "centre_eV": -4.14, "lower_mark_eV": -5.4, "upper_mark_eV": -2.4}, "O 2p": {"electrons_per_atom": 4.9, "centre_eV": -1.96, "lower_mark_eV": -4.3, "upper_mark_eV": -0.6}}, "shares_within_0.3_eV_of_the_valence_band_top_percent": {"O 2p": 95, "Y 4d": 3, "the rest": 2}, "shares_within_0.3_eV_of_the_conduction_band_bottom_percent": {"O 2p": 91, "Y 4d": 5, "the rest": 3}, "shares_of_the_highest_filled_state_percent": {"O 2p": 95, "Y 4d": 3, "the rest": 2}, "shares_of_the_lowest_empty_state_percent": {"O 2p": 87, "Y 4d": 9, "the rest": 3}, "other_spins_edge_below_the_valence_band_top_eV": 0.08, "other_spins_edge_above_the_conduction_band_bottom_eV": 4.34, "top_and_bottom_have_opposite_spins": false}, "ground_state": {"method": "r²SCAN", "program": "our DFT code", "energy_above_hull_meV_per_atom": 92, "magnetic_order": "ferromagnetic", "kind_of_order_is_decided_in_this_method": false}, "notes_on_the_results": {"notes": ["The remaining notes are on the crystal's structure and ground state.", "The magnetic order is undecided, since the lowest states are too close to rank with confidence.", "The gap depends on the order: in r²SCAN and on the same k-points, another state, with opposed spins and no net moment, has a gap that is 0.09 eV wider."]}, "run_times": {"this_property": ["Our DFT code, r²SCAN single point with density of states (22 atoms, 100 k-points, 648-point k-mesh for the density of states, spin-polarised): 1.7 min on 16 vCPUs (AMD EPYC)."]}}